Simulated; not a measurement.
{"formula": "Sc2ZrRu2", "space_group": "Cmmm", "property": "orbital make-up of the electronic states", "method": {"name": "r²SCAN, with Löwdin's projections of the states", "program": "our DFT code", "known_error": "In our tests on 61 crystals, our DFT code and VASP agreed within 0.05 eV on a centre and 1 point on a share nine times in ten, but another choice of orbitals often changes a share by 10 to 60% of itself, and typically moves a centre by 0.1 eV, or by 0.3 for an early metal's d and 0.7 for a metal's p."}, "notes": ["Our DFT code projects the states on free atoms' orbitals, made orthogonal by Löwdin's method, and our own script averages over energy, so counts and shares are approximate.", "A shell's centre is the mean energy of the middle 80% of its filled states, over all its element's atoms, and its marks are the means around their 10% and 90% points. Its count includes its share of the bonds, so a formally empty shell has one too.", "Energies are from the Fermi level, and states are counted down to −12 eV, or −17 for Sc 3d and Zr 4d. A shell may have gaps between its marks, so its centre is a mean and needn't be a level. Weight in a distant band can pull a mark far out, and the centre too.", "Densities of states are of both spins, and are converged to about 5%, except beside narrow peaks and in dips. Those at the Fermi level are averaged over about 0.1 eV, so beside a steep edge they take in its tail.", "The rest of the states lies in shells that aren't named, such as most elements' outer s, or in no orbital, as between the atoms. Most metals' empty p shells aren't projected on, so their neighbours' counts and shares take in part of that weight.", "The d shell of Sc is wide enough to take in part of the neighbours' states, so its weight in the filled states and at the Fermi level can be too high."], "structure": {"cell": {"a": 3.204, "b": 19.38, "c": 3.179}, "sites": [["Sc", "4i", 0, 0.1666, 0], ["Zr", "2a", 0, 0, 0], ["Ru", "4j", 0, 0.414, 0.5]], "relaxed_in": "r²SCAN", "starting_structure": "a calculated one from the Alexandria database"}, "values": {"filled_shells": {"Sc 3d": {"electrons_per_atom": 1.7, "centre_eV": -1.77, "lower_mark_eV": -3.4, "upper_mark_eV": -0.4}, "Zr 4d": {"electrons_per_atom": 2.9, "centre_eV": -2.83, "lower_mark_eV": -4.1, "upper_mark_eV": -0.9}, "Ru 4d": {"electrons_per_atom": 7.5, "centre_eV": -2.44, "lower_mark_eV": -3.8, "upper_mark_eV": -1.2}}, "states_at_the_fermi_level_per_eV_per_atom": 0.46, "mean_states_per_eV_per_atom_in_ranges_from_the_fermi_level": {"−1.5 to 0 eV": 0.75, "−0.3 to 0 eV": 0.42, "0 to 0.3 eV": 0.49, "0 to 1.5 eV": 0.9}, "shares_at_the_fermi_level_percent": {"Sc 3d": 47, "Ru 4d": 17, "Zr 4d": 13, "the rest": 23}, "states_at_the_fermi_level_per_eV_per_atom_of_its_element": {"Sc 3d": 0.54, "Zr 4d": 0.3, "Ru 4d": 0.19}}, "ground_state": {"method": "r²SCAN", "program": "our DFT code", "energy_above_hull_meV_per_atom": 76, "magnetic_order": "none"}, "notes_on_the_results": {"notes": ["Within 1.5 eV of the Fermi level the density of states, per eV and atom and averaged over about 0.1 eV, is highest (1.75) at +1.35 eV. Within 1.5 eV of the Fermi level it is lowest (0.42) at −0.25 eV."]}, "run_times": {"this_property": ["Our DFT code, r²SCAN single point with density of states (5 atoms, 11×11×11 k-mesh, 21×21×21 k-mesh for the density of states): 28 s on 16 vCPUs (AMD EPYC)."]}}